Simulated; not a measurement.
{"reaction": "[Ge(OH)₅]⁻ + C₆H₆O₂ ⇌ [Ge(C₆H₄O₂)(OH)₃]⁻ + 2 H₂O", "what": "Exchange of hydroxide, oxide or water for C₆H₆O₂, to give Ge(IV) with 1 × catecholate, at a net charge of −1", "ligand": {"name": "catecholate", "as_a_neutral_molecule": "C₆H₆O₂", "SMILES_without_its_movable_protons,_and_with_its_donors_numbered": "[O-:1]c1ccccc1[O-:2]"}, "about": "An equilibrium in water at 25 °C and infinite dilution, of the sort that decides what wet etches, cleans and polishes dissolve and keep in solution. A complex here has one central atom, and is given in its lowest form found, with whatever number of bound waters that has. Ions and ligands are crossed to fill series, so many of these species would really precipitate, polymerise or react further, or form too slowly to be seen, and none of that is considered.", "series": ["Exchange of hydroxide, oxide or water for C₆H₆O₂, to give M(IV) with 1 × catecholate, at a net charge of −1", "Exchange of hydroxide, oxide or water for L, with a charge of 0, to give Ge(IV) with 1 × L, at a net charge of −1", "Exchange of hydroxide, oxide or water for C₆H₆O₂, to give Ge(IV) with n × catecholate, at a net charge of −1", "Exchange of hydroxide, oxide or water for C₆H₆O₂, to give Ge(IV) with 1 × catecholate, at a net charge of q"], "method": {"solvent": "There are two models of the water, both inside a continuum. The fuller one gives each solute 12 explicit outer waters, beyond any that are bound to its centre. The other has no outer waters. The continuum has no hydrogen bonds, and hydrates small or highly charged ions too weakly, so without outer waters a reaction that neutralises charge is often too favourable by many powers of ten.", "structures": "The learned potential OrbMol-v2, with a cheap continuum and corrections from DFT, searched the number of bound waters, the donors, the protons' places, the shape and the conformation. The lowest forms were then relaxed in B3LYP-D4 by PySCF, in C-PCM water with SMD's radii, with def2-SVP on H to F, def2-TZVP on heavier atoms (less the main groups' f functions), and diffuse functions on N, chalcogens and halogens. They were ranked by their free energy in ωB97M-V, the main method, less 8 kJ/mol for each bound water, which is our estimate of its gain from outer waters. The lowest was given outer waters, as were any close second and any likely form with one or two more bound waters, which may last only among outer ones. The lowest of those was then taken, by that method and the potential's vibrations, or by DFT's own where those were in doubt. It's used in every method. The model with no outer waters uses the form from which that cluster was begun, which needn't be its own lowest. Except under its clusters, a species is described below as it is with no outer waters.", "outer_waters": "The learned potential searched about 250 arrangements of the outer waters on that form, and B3LYP-D4 relaxed the whole of the likeliest cluster in which the solute keeps its protons and ligands. Its vibrations are from one-sided differences of DFT's forces, less the potential's estimate of their anharmonic error. A solute X has the chemical potential of X(H₂O)₁₂, less that of (H₂O)₁₂ at a twelfth of the liquid's concentration. One minimum so stands for the liquid's many arrangements. Bound waters may come off as it relaxes, which leaves more than 12 outer ones, and those further ones are subtracted at water's own chemical potential. The solute's conformation isn't searched again among the waters, so it may keep an inner hydrogen bond that they would really open. A free ligand, or an ion with only water's ligands, usually has the mean of two or three independent searches. Any CCSD(T) value with outer waters is ωB97M-V's, plus what CCSD(T) changes in the reaction without them, in which each proton is for this counted as H₃O⁺ less H₂O. There is none if a species has another form among the waters.", "free_energies": "All methods share the terms for nuclear motion: a rigid rotor with B3LYP-D4's unscaled harmonic vibrations, from differences of its forces, with Grimme's free-rotor entropy for modes under about 100 cm⁻¹. Small imaginary wavenumbers, which waters' nearly free turns often give, count as real. The terms include the spin's multiplicity and the symmetry number, which for a complex and its clusters is that of its donors on the nearest ideal polyhedron, halved if it's chiral and its ligand isn't. A linear complex has the whole molecule's, if that is larger. Other forms, conformers and orbital degeneracy aren't counted. Solutes are at 1 mol/L, and water is the pure liquid.", "energies": "Final energies are single points by PySCF, in the def2-TZVPD basis with density fitting, in SMD's continuum of water at 25 °C, with SMD18's radii for Br and I and at least 2 Å for each metal. Elements past Kr have def2's scalar-relativistic core potentials, and there is no other relativity, no spin–orbit coupling and no counterpoise correction. The second continuum is C-PCM, with 1.2 times the van der Waals radii (1.32 Å for H, and at least 2.4 Å for metals) and no surface tensions. The values in a vacuum are on the same structures. There most ions with two or more negative charges don't bind their last electrons, which only the basis holds in. CCSD(T) is a composite estimate of its basis limit in a vacuum, with ωB97M-V's solvation energy added: Hartree–Fock in quadruple zeta, MP2's correlation extrapolated from triple and quadruple zeta (both by PySCF), and Psi4's DLPNO-CCSD(T) less its local MP2 in triple zeta, with its normal cut-offs, but for a tight one on pairs and looser ones on triples. The bases are jun-cc-pV(n+d)Z for H, B to F and Al to Cl, cc-pwCVnZ for the d block, and aug-cc-pwCVnZ less its highest diffuse shell for the heavier p block, with core potentials from Cu on. The d block's outer cores and the heavier p block's d shells are correlated, and other cores are frozen. On 14 small reactions of ours, the local approximation was 0.014 eV (0.6% of their mean size) from canonical CCSD(T) on average, and at most 0.04 eV (3%), and bound every complex a little too weakly.", "water": "With outer waters, a water molecule's chemical potential is the step from (H₂O)₁₂ to (H₂O)₁₃, by the means of about 16 searches of each. Without them, it's that of one molecule in the continuum, at 55.34 mol/L.", "properties": "Charges, spins and Wiberg's bond orders are of ωB97M-V's orbitals in SMD, in intrinsic atomic orbitals that are built on the free atoms' Hartree–Fock orbitals. The frontier levels are that calculation's too, where the lowest empty one is often a diffuse state, and the dipole is about the centre of mass.", "tests": "Of 464 species that were searched again with twice the starts, 13 came out over 14 kJ/mol lower with outer waters, which is 2.5 powers of ten in a constant, and 13 as much higher. The largest fall was 25 kJ/mol. Of 925 searches of outer waters on ions that had several, 1 ended over 25 kJ/mol above their middle one, or the lower of two. Such a stray is left out, but wouldn't be noticed in a complex with a ligand, which nearly always has only one. In 189 reactions with no outer waters, ωB97M-V/def2-QZVPPD was 2.9 kJ/mol from the main method on average (4.2% of their free energies' mean size). In 189 reactions with no outer waters, ωB97M-V by Psi4 was 0.9 kJ/mol from the main method on average (1.3% of their free energies' mean size).", "runs": "The runs below include those on rival forms, whose warnings needn't apply to the forms that are used."}, "results": [{"model": "with 12 outer waters", "equation": "[Ge(OH)₅]⁻ + C₆H₆O₂ ⇌ [Ge(C₆H₄O₂)(OH)₃]⁻ + 2 H₂O", "known_error": "We found too few measured constants of this sort to check it. As a rough guide, this is the check of our binding constants. Against 553 binding constants that were measured, or follow from measured constants, ωB97M-V's values with 12 outer waters were 2.5 powers of ten off on average (50% of their mean size), with a mean error of +1.8.", "scatter": "Independent searches of one solute's outer waters scatter by about 6 kJ/mol, which here is a standard deviation of about 1.3 in the value.", "log₁₀ K of exchange": {"ωB97M-V": 6.0, "PBE0-D3(BJ)": 7.6, "r²SCAN-D4": 6.3, "CCSD(T)": 7.0}, "agreement": "The 4 methods agree in sign, and span 1.6, or 27% of ωB97M-V's value. They share the structures and the model of the water, whose errors aren't in that spread."}, {"model": "with no outer waters", "equation": "[Ge(OH)₅]⁻ + C₆H₆O₂ ⇌ [Ge(C₆H₄O₂)(OH)₃]⁻ + 2 H₂O", "known_error": "We found too few measured constants of this sort to check it. As a rough guide, this is the check of our binding constants. Against 553 binding constants that were measured, or follow from measured constants, ωB97M-V's values with no outer waters were 9.3 powers of ten off on average (185% of their mean size), with a mean error of +9.3.", "log₁₀ K of exchange": {"ωB97M-V": 8.5, "PBE0-D3(BJ)": 9.0, "r²SCAN-D4": 8.7, "LC-ωPBE-D3(BJ)": 9.2, "CCSD(T)": 9.5}, "agreement": "The 5 methods agree in sign, and span 1.0, or 12% of ωB97M-V's value. They share the structures and the model of the water, whose errors aren't in that spread.", "in_another_continuum": {"ωB97M-V in C-PCM": 9.8}}], "free_energy's_parts_kJ_per_mol": {"ωB97M-V energy in a vacuum": -63.8, "ωB97M-V SMD solvation": 31.4, "B3LYP-D4 nuclear motion, with spin and symmetry": -16.1, "total with no outer waters": -48.5, "ωB97M-V change to the model with outer waters": 14.5, "total with 12 outer waters": -34.0}, "species": [{"species": "[Ge(OH)₅]⁻", "spin": "singlet", "coordination_number": 5, "shape": "trigonal bipyramidal", "bonds_to_the_centre": [{"donor": "OH", "B3LYP-D4_lengths_Å": [1.829, 1.829, 1.833, 1.875, 1.911], "ωB97M-V_bond_orders": [0.68, 0.67, 0.67, 0.6, 0.57]}], "ωB97M-V_charges_e": {"Ge": 1.7, "OH, on average": -0.54}, "most_positive_proton": {"on": "O", "ωB97M-V_charge_e": 0.395, "B3LYP-D4_bond_length_Å": 0.97}, "ωB97M-V_levels_eV": {"highest filled": -10.426, "lowest empty": 0.683}, "ωB97M-V_dipole_D": 5.75, "ωB97M-V_SMD_solvation_energy_kJ_per_mol": -310.9, "CCSD_T1_diagnostic": 0.0137, "B3LYP-D4_zero_point_energy_kJ_per_mol": 178.2, "B3LYP-D4_symmetric_stretch_of_the_bonds_to_the_centre_cm⁻¹": 607, "symmetry_number": 6, "searched": {"relaxations by the learned potential": 264, "constitutions ranked by DFT": 7, "forms that DFT began to relax": 7}, "other_forms": [{"form": "[GeO(OH)₃]⁻", "spin": "singlet", "shape": "tetrahedral", "donors": {"OH": 3, "O": 1}, "free_energy_above_it_with_no_outer_waters_kJ_per_mol": {"ωB97M-V": 12.7, "PBE0-D3(BJ)": 8.2, "r²SCAN-D4": 15.8, "LC-ωPBE-D3(BJ)": 8.3}}], "its_clusters_with_outer_waters": [{"hydrogen_bonds_given_to_the_outer_waters": 5, "hydrogen_bonds_taken_from_them": 7, "ωB97M-V_charge_on_them_e": -0.33, "B3LYP-D4_bonds_to_the_centre_Å": {"OH": [1.814, 1.826, 1.83, 1.887, 1.918]}, "ωB97M-V_chemical_potential_less_that_with_no_outer_waters_kJ_per_mol": -2.9}, {"hydrogen_bonds_given_to_the_outer_waters": 3, "hydrogen_bonds_taken_from_them": 6, "ωB97M-V_charge_on_them_e": -0.33, "B3LYP-D4_bonds_to_the_centre_Å": {"OH": [1.812, 1.829, 1.837, 1.879, 1.902]}, "ωB97M-V_chemical_potential_less_that_with_no_outer_waters_kJ_per_mol": -7.5}, {"hydrogen_bonds_given_to_the_outer_waters": 5, "hydrogen_bonds_taken_from_them": 6, "ωB97M-V_charge_on_them_e": -0.28, "B3LYP-D4_bonds_to_the_centre_Å": {"OH": [1.824, 1.827, 1.827, 1.871, 1.932]}, "ωB97M-V_chemical_potential_less_that_with_no_outer_waters_kJ_per_mol": 8.0}]}, {"species": "C₆H₆O₂", "spin": "singlet", "the_ligands'_movable_protons_are_on": {"phenolic O": 2}, "most_positive_proton": {"on": "O", "ωB97M-V_charge_e": 0.426, "B3LYP-D4_bond_length_Å": 0.97}, "ωB97M-V_most_negative_donor's_charge_e": -0.57, "ωB97M-V_levels_eV": {"highest filled": -8.312, "lowest empty": 1.026}, "ωB97M-V_dipole_D": 3.54, "ωB97M-V_SMD_solvation_energy_kJ_per_mol": -33.1, "CCSD_T1_diagnostic": 0.0114, "B3LYP-D4_zero_point_energy_kJ_per_mol": 284.4, "symmetry_number": 1, "searched": {"relaxations by the learned potential": 132, "constitutions ranked by DFT": 1, "forms that DFT began to relax": 2}, "its_clusters_with_outer_waters": [{"hydrogen_bonds_given_to_the_outer_waters": 2, "hydrogen_bonds_taken_from_them": 3, "ωB97M-V_charge_on_them_e": 0.05, "ωB97M-V_chemical_potential_less_that_with_no_outer_waters_kJ_per_mol": 5.6}, {"hydrogen_bonds_given_to_the_outer_waters": 2, "hydrogen_bonds_taken_from_them": 3, "ωB97M-V_charge_on_them_e": 0.03, "ωB97M-V_chemical_potential_less_that_with_no_outer_waters_kJ_per_mol": 10.7}, {"hydrogen_bonds_given_to_the_outer_waters": 2, "hydrogen_bonds_taken_from_them": 3, "ωB97M-V_charge_on_them_e": 0.04, "ωB97M-V_chemical_potential_less_that_with_no_outer_waters_kJ_per_mol": 4.7}]}, {"species": "[Ge(C₆H₄O₂)(OH)₃]⁻", "spin": "singlet", "coordination_number": 5, "shape": "trigonal bipyramidal", "opposite_each_other": ["OH and phenolic O of C₆H₄O₂"], "bonds_to_the_centre": [{"donor": "phenolic O of C₆H₄O₂", "B3LYP-D4_lengths_Å": [1.87, 1.947], "ωB97M-V_bond_orders": [0.6, 0.5]}, {"donor": "OH", "B3LYP-D4_lengths_Å": [1.811, 1.816, 1.851], "ωB97M-V_bond_orders": [0.71, 0.7, 0.64]}], "ωB97M-V_charges_e": {"Ge": 1.7, "C₆H₄O₂": -1.17, "OH, on average": -0.51}, "most_positive_proton": {"on": "O", "ωB97M-V_charge_e": 0.401, "B3LYP-D4_bond_length_Å": 0.97}, "ωB97M-V_levels_eV": {"highest filled": -7.762, "lowest empty": 0.748}, "ωB97M-V_dipole_D": 4.52, "ωB97M-V_SMD_solvation_energy_kJ_per_mol": -251.0, "CCSD_T1_diagnostic": 0.0136, "B3LYP-D4_zero_point_energy_kJ_per_mol": 337.0, "symmetry_number": 1, "searched": {"relaxations by the learned potential": 176, "constitutions ranked by DFT": 14, "forms that DFT began to relax": 9}, "B3LYP-D4_harmonic_wavenumbers_cm⁻¹": "47 80 134 202 210 234 250 270 277 296 322 332 355 371 461 537 573 580 586 621 637 645 667 755 756 822 869 874 894 937 944 946 988 1037 1108 1145 1225 1279 1294 1380 1483 1516 1632 1641 3172 3181 3188 3196 3786 3795 3810", "B3LYP-D4_atoms_Å": "Ge 0.000 0.000 0.000; O -0.567 -1.582 0.983; C -0.601 -2.668 0.191; C -0.932 -3.957 0.614; C -0.932 -5.009 -0.317; C -0.604 -4.775 -1.656; C -0.270 -3.480 -2.088; C -0.270 -2.438 -1.165; O 0.034 -1.149 -1.475; H -1.187 -4.131 1.662; H -1.190 -6.018 0.014; H -0.605 -5.599 -2.374; H -0.011 -3.280 -3.130; O 1.485 0.070 1.042; O 0.418 1.436 -1.091; O -1.459 0.898 0.589; H -1.965 0.325 1.185; H 2.007 0.853 0.805; H 1.124 1.201 -1.711", "its_clusters_with_outer_waters": [{"hydrogen_bonds_given_to_the_outer_waters": 3, "hydrogen_bonds_taken_from_them": 7, "ωB97M-V_charge_on_them_e": -0.27, "B3LYP-D4_bonds_to_the_centre_Å": {"phenolic O of C₆H₄O₂": [1.872, 1.954], "OH": [1.799, 1.812, 1.856]}, "ωB97M-V_chemical_potential_less_that_with_no_outer_waters_kJ_per_mol": 2.6}], "the_first_cluster's_B3LYP-D4_atoms_Å": "Ge 0.000 0.000 0.000; O -0.458 -1.602 1.021; C -0.267 -2.729 0.306; C -0.538 -4.021 0.760; C -0.283 -5.111 -0.089; C 0.233 -4.910 -1.372; C 0.501 -3.610 -1.834; C 0.246 -2.532 -0.992; O 0.455 -1.232 -1.334; H -0.945 -4.170 1.762; H -0.493 -6.124 0.264; H 0.430 -5.764 -2.025; H 0.900 -3.435 -2.836; O 1.215 0.432 1.273; O 0.420 1.378 -1.169; O -1.661 0.663 0.193; H -2.211 0.145 0.832; H 1.716 1.263 1.072; H 1.332 1.292 -1.530; O -1.654 3.068 1.620; H -1.748 2.271 1.048; H -1.104 2.724 2.363; O -0.032 1.775 3.473; H -0.675 1.155 3.882; H 0.400 1.245 2.769; O -0.887 1.486 -3.543; H -0.473 1.500 -2.640; H -0.755 2.380 -3.893; O 0.341 3.894 -0.154; H 0.329 3.015 -0.612; H -0.367 3.783 0.523; O -1.830 -0.168 4.362; H -2.191 -0.269 5.255; H -1.164 -0.898 4.243; O -0.009 -2.002 3.656; H -0.225 -1.879 2.695; H 0.907 -1.639 3.718; O 2.887 1.041 -2.445; H 2.389 0.518 -3.118; H 3.176 1.841 -2.908; O 1.106 -0.492 -3.926; H 0.879 -0.868 -3.045; H 0.423 0.205 -4.035; O 2.584 2.794 0.975; H 2.760 3.124 1.869; H 1.822 3.334 0.644; O -0.049 -4.661 4.378; H -0.033 -3.706 4.125; H -0.081 -4.657 5.346; O 2.487 -0.896 3.282; H 2.074 -0.412 2.524; H 2.770 -0.202 3.897; O -3.322 -0.506 2.063; H -4.110 0.055 2.109; H -2.866 -0.374 2.929"}], "run_times": ["a search by a learned potential (OrbMol-v2, with a cheap continuum), with single points by B3LYP-D4 in C-PCM water in PySCF, 3 runs (3 to 14 atoms): 18 to 140 s each on 8 vCPUs (AMD EPYC, Intel Xeon).", "relaxation of the likeliest forms by B3LYP-D4 in C-PCM water, in PySCF, 3 runs (3 to 14 atoms): 17 to 216 s each on 4 vCPUs (AMD EPYC).", "a search by a learned potential (OrbMol-v2, with a cheap continuum), with single points and forces by B3LYP-D4 in C-PCM water in PySCF, 2 runs (14 to 25 atoms): 85 to 551 s each on 8 vCPUs (Intel Xeon).", "relaxation of the likeliest forms by B3LYP-D4 in C-PCM water, in PySCF, 2 runs (14 to 25 atoms): 85 to 619 s each on 8 vCPUs (AMD EPYC, Intel Xeon).", "vibrations by B3LYP-D4 in C-PCM water, in PySCF, 4 runs (3 to 14 atoms): 5 to 352 s each on 4 vCPUs (AMD EPYC).", "def2-TZVPD single points in PySCF, in four functionals in SMD water, and in ωB97M-V also in C-PCM and a vacuum, 11 runs (3 to 22 atoms): 11 to 749 s each on 4 vCPUs (AMD EPYC, Intel Xeon).", "a search for forms with more bound waters by a learned potential (OrbMol-v2, with a cheap continuum), with single points by B3LYP-D4 in C-PCM water in PySCF, 2 runs (14 to 22 atoms): 29 to 59 s each on 8 vCPUs (AMD EPYC, Intel Xeon).", "a search of outer waters by a learned potential (OrbMol-v2, with a cheap continuum), 7 runs (47 to 55 atoms): 656 to 1,308 s each on 32 vCPUs (AMD EPYC).", "relaxation with outer waters by B3LYP-D4 in C-PCM water, in PySCF, 7 runs (47 to 55 atoms): 436 to 1,004 s each on 16 vCPUs (AMD EPYC, Intel Xeon).", "vibrations with outer waters by B3LYP-D4 in C-PCM water, in PySCF, 14 runs (47 to 55 atoms): 1,013 to 3,108 s each on 32 vCPUs (AMD EPYC, Intel Xeon).", "def2-TZVPD single points in PySCF, in three functionals in SMD water, 6 runs (47 to 50 atoms): 666 to 996 s each on 16 vCPUs (AMD EPYC, Intel Xeon).", "vibrations by B3LYP-D4 in C-PCM water, in PySCF (19 atoms): 378 s on 16 vCPUs (Intel Xeon).", "def2-TZVPD single points in PySCF, in three functionals in SMD water (55 atoms): 921 s on 32 vCPUs (AMD EPYC)."]}